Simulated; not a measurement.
{"formula": "Rb2NbCl5F", "space_group": "I4mm", "property": "magnetic ordering temperature, exchange couplings and magnons", "method": {"name": "r²SCAN+rVV10 fit to collinear orders' energies, with a classical Monte Carlo", "program": "The DFT code and UppASD 6.0.2", "known_error": "On insulators in our tests, it came within a quarter of the measured ordering temperature for 8 of 17, and was mostly too high."}, "notes": ["The couplings are from the energies of collinear orders, with the relaxed crystal held. 12 runs were made, in cells of up to 36 atoms. The k-meshes have 18 to 48 points.", "The Curie–Weiss temperature is much rougher than an ordering temperature, and can have the wrong sign where couplings compete.", "A coupling's neighbours are the number of such pairs that an atom of its first site has, on average.", "With the same couplings, quantum spins S would have mean-field and Curie–Weiss temperatures (S + 1)/S times as large as these classical ones.", "The remaining notes are on the crystal's structure and ground state.", "Without a U, the gap in r²SCAN+rVV10 of a compound with moments on an open d shell can be several times too narrow.", "r²SCAN+rVV10 can choose the wrong magnetic order, or give one to a crystal that really has none."], "caution": "Some of these results are doubtful; see the notes after them.", "values": {"neel_temperature_K": 7.2, "mean_field_temperature_K": 17, "curie_weiss_temperature_K": -17, "model_keeps_the_order": true, "magnon_bandwidth_meV": 9.1, "fastest_magnon_speed_km_per_s": 6.9, "mean_spins_with_what_they_induce_μB": {"Nb": 1.0}, "chief_couplings": [{"pair": "Nb–Nb", "distance_Å": 6.88, "neighbours": 8, "spins": "half opposed", "J_meV": 0.01}, {"pair": "Nb–Nb", "distance_Å": 7.22, "neighbours": 4, "spins": "opposed", "J_meV": -1.12}]}, "structure": {"cell": {"a": 7.217, "c": 9.234}, "sites": [["Rb", "4b", 0, 0.5, 0], ["Nb", "2a", 0, 0, 0.2509], ["Cl", "2a", 0, 0, 0.9931], ["Cl", "8c", 0.2401, 0.2401, 0.2498], ["F", "2a", 0, 0, 0.4561]], "relaxed_in": "r²SCAN+rVV10", "starting_structure": "a calculated one from the Alexandria database"}, "ground_state": {"method": "r²SCAN+rVV10", "program": "dft", "energy_above_hull_meV_per_atom": 7, "magnetic_order": "antiferromagnetic"}, "notes_on_the_results": {"notes": ["They are fitted to E = −Σ J e·e over pairs of unit vectors, so a positive J favours parallel spins. There are 3 couplings, out to 9.2 Å, which take in those of longer bonds. Of the couplings, 1 is too small to tell from none, and taken as none. The fit misses the energies by 0.01 meV per spin, where those energies span 4.5 meV per spin.", "All of one atom's couplings add up to: Nb +4.49 meV. In such a sum each counts as positive where it favours this order. In the model, parallel spins lie 4.4 meV per spin above this order, with the structure held.", "In the model this order is stable against every small turn, so no spiral, canting or other order lies lower.", "In one direction its order has next to no stiffness, since its layers or chains are hardly coupled or since couplings cancel, and a lone layer or chain of such spins never quite orders. So the Monte Carlo's figure is only an estimate: the temperature at which the order spreads across the finite sample that was simulated, or across one of its layers. Whether and where the real crystal orders would depend on its anisotropy and on quantum fluctuations, which are left out.", "The magnons are from linear spin-wave theory without anisotropy. The long waves' speed in the slowest direction couldn't be settled."]}, "run_times": {"this_property": ["r²SCAN+rVV10 single point, 10 runs (spin-polarised): from 9 s (18 atoms, 48 k-points) to 33 s (36 atoms, 18 k-points) on 16 vCPUs (Intel Xeon), summing to 3.4 min.", "r²SCAN+rVV10 single point, 2 runs (18 atoms, 36 k-points, spin-polarised): 30 to 39 s each on 4 vCPUs (Intel Xeon).", "UppASD, classical Heisenberg Monte Carlo temperature scan with the model's ground state and spin waves (2 spins and 12 couplings per cell, supercells of some thousands of spins): 35 s on 16 vCPUs (AMD EPYC).", "Together these used 69 vCPU-minutes."]}}